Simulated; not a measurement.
{"title": "AlCH₃(g) → AlCH₃*, on InN(0001)-2×2 with In adatoms", "sort": "adsorption of a growth species", "process": "epitaxy on InN from the vapour, or its doping, pretreatment or contamination", "equation": "AlCH₃(g) → AlCH₃*", "surface": "InN(0001)-2×2 with In adatoms: the face that ends in In, with one adatom over a second-layer atom (the T4 site) and one rest atom in each 2×2 unit. It is clean. In the equation, * marks a group on the surface.", "molecules": ["monomethylaluminium"], "series": [{"series": "adsorption of a growth species, as the crystal changes (reaction: AlCH₃(g) → AlCH₃*; face: (0001)-2×2 with metal adatoms; cover: none)", "what_changes": "the crystal", "here": "InN"}, {"series": "adsorption of a growth species, as the reaction changes (crystal: InN; face: (0001)-2×2 with metal adatoms; cover: none)", "what_changes": "the reaction", "here": "AlCH₃(g) → AlCH₃*"}, {"series": "adsorption of a growth species, as the face changes (reaction: AlCH₃(g) → AlCH₃*; crystal: InN; cover: none)", "what_changes": "the face", "here": "(0001)-2×2 with metal adatoms"}], "method": {"slab": "The slab has 8 atomic layers, and was built at the bulk's r²SCAN+rVV10 lattice constants. Its lowest two layers are held, as is the underside's ending of H on three dangling bonds in four and BF₃ on the fourth. The top's reconstruction and cover were chosen, and weren't tested against others. For this record DFT relaxed all but the 45 held atoms of the slab's 120 (In₅₁B₃N₄₈H₉F₉), in a periodic cell of 12.25 by 12.25 Å at 120° (1.30 nm²) that is 30 Å high.", "dft": "Plane-wave PAW DFT in our DFT code, with a cutoff of 570 eV (around which the plane waves fade out), a 2×2 mesh of k-points shifted from Γ by 0.5 and 0.5 of a step, Gaussian smearing of 0.02 eV and a dipole correction. Each gas is one molecule in a box, at the same cutoff. Structures were converged on r²SCAN+rVV10's own forces, to 0.03 eV/Å unless a doubt says otherwise, by our optimiser, in which a learned potential only chooses the next point. Each energy is then a single point with a search for lower electronic states, magnetic ones included. The values in HSE06-D3(BJ), rev-vdW-DF2 and RPBE are such single points on r²SCAN+rVV10's structures, and not those methods' own minima or saddles. RPBE has no dispersion term, so can put a state that dispersion binds, as it does a large adsorbed molecule, far too high. The values on a finer k-mesh are single points on the same structures. VASP 6.6.1 repeated r²SCAN+rVV10's single points, with its own PAW datasets and a cutoff of 600 eV.", "search": "Where a state's sites or forms were searched, that was done with the potential PET-MAD (PET-MAD-S 1.6, learned from r²SCAN without spin), with D3(BJ) added. DFT relaxed the lowest few, and its lowest is given, passing over any that were seen to have split or swapped atoms. A lower form may exist."}, "known_errors": ["This sort of step hasn't been checked against measurements. Where 17 of our saddles' energies from the gas were set against experiments, mostly for small molecules on silicon and metals, r²SCAN+rVV10 was off by 0.38 eV on average (70% of their mean size), and too low in 16. On the same structures the error was 0.30 eV (55%) in rev-vdW-DF2, 0.28 eV (51%) in RPBE.", "On our structures, mostly of non-metals, VASP's single points repeated 133 of r²SCAN+rVV10's barriers to 0.008 eV on average (1% of their mean size), and 159 reaction energies to 0.012 eV (1%). A finer k-mesh moved such values by under 0.01 eV on average (under 1%), and by 0.17 eV at most.", "Energies are electronic ones, extrapolated to no smearing, with no zero-point, thermal or entropy terms and no spin–orbit coupling. They hold for this slab and coverage, and the slab's size wasn't varied for this case."], "values": [{"quantity": "adsorption energy", "definition": "The energy with the molecule in the lowest place that was found, less that of the surface and the molecule apart, so it's negative where it binds. No path from the gas was calculated.", "eV": {"r²SCAN+rVV10": -3.01, "HSE06-D3(BJ)": -3.02, "rev-vdW-DF2": -2.75, "RPBE": -2.42, "r²SCAN+rVV10 on a finer k-mesh": -2.93, "r²SCAN+rVV10 in VASP": -3.01}, "agreement": "The slab's 3 methods with dispersion agree on the sign, and span 0.27 eV, or 9% of r²SCAN+rVV10's value. RPBE, without dispersion, has the same sign as r²SCAN+rVV10."}], "notes": ["HSE06-D3(BJ)'s values are less sure, since the program warned of the state “AlCH₃ on the surface” (gap may close).", "In rev-vdW-DF2 the atoms' moments differ much from r²SCAN+rVV10's in the state “the surface”.", "In RPBE the atoms' moments differ much from r²SCAN+rVV10's in the state “the surface”."], "states": {"about": "All of these are r²SCAN+rVV10's, unless a key names another method. An atom's number is its place in the cell, and a bonded neighbour is any atom within about 1.3 times the sum of the covalent radii, which at a saddle can be a mere contact. A slab's gap and edges are those of the whole thin slab at its k-points, surface states and underside included, so they aren't the material's own. Those points omit Γ, so they can overstate even the slab's gap, and serve only to compare states. Where a molecule has no bound empty level, its LUMO is a state of its box. The dipole is the whole cell's, and is positive where its positive end is on top.", "each": [{"state": "the surface", "formula": "In₅₁B₃N₄₈H₉F₉", "forms_relaxed_by_dft": 1, "gap_eV": {"r²SCAN+rVV10": 0.1, "HSE06-D3(BJ)": 0.28}, "band_edges_from_the_vacuum_eV": {"r²SCAN+rVV10": {"highest_filled": -4.46, "lowest_empty": -4.36}, "HSE06-D3(BJ)": {"highest_filled": -4.49, "lowest_empty": -4.21}}, "dipole_e_Å": 1.61}, {"state": "AlCH₃ in the gas", "formula": "AlCH₃", "bonded_neighbours_Å": {"Al1": "C2 1.98", "C2": "H4 1.10, H3 1.10, H5 1.10, Al1 1.98"}, "bader_charges_e": {"Al1": 0.81, "C2": -0.78}, "homo_lumo_gap_eV": {"r²SCAN+rVV10": 2.89, "HSE06-D3(BJ)": 3.46}}, {"state": "AlCH₃ on the surface", "formula": "AlIn₅₁B₃CH₁₂N₄₈F₉", "forms_relaxed_by_dft": 8, "bonded_neighbours_Å": {"Al121": "C122 1.96, In1 2.87, In9 2.88, In11 2.88", "C122": "H123 1.09, H125 1.09, H124 1.09, Al121 1.96"}, "bader_charges_e": {"Al121": 1.19, "C122": -0.76}, "gap_eV": {"r²SCAN+rVV10": 0.29, "HSE06-D3(BJ)": 0.36}, "band_edges_from_the_vacuum_eV": {"r²SCAN+rVV10": {"highest_filled": -3.96, "lowest_empty": -3.67}, "HSE06-D3(BJ)": {"highest_filled": -3.83, "lowest_empty": -3.47}}, "dipole_e_Å": 1.82, "positions_Å": "In1 4.06 -0.05 17.39; In9 4.06 -3.49 17.38; In11 1.08 -1.77 17.39; Al121 3.07 -1.76 19.47; C122 3.08 -1.74 21.42; H123 2.61 -2.65 21.83; H124 4.10 -1.69 21.81; H125 2.52 -0.88 21.81"}]}, "run_times": ["relaxations with the learned potential PET-MAD and D3(BJ) (125 atoms): 251 s on 8 vCPUs (AMD EPYC).", "r²SCAN+rVV10 relaxation in our DFT code, with the learned potential PET-MAD choosing the steps, 9 runs (120 to 125 atoms): 128 to 805 s each on 16 vCPUs (AMD EPYC, AMD EPYC 9755, Intel Xeon).", "r²SCAN+rVV10 single point in our DFT code, with a search for lower electronic states, 9 runs (120 to 125 atoms): 457 to 1,147 s each on 16 vCPUs (AMD EPYC, AMD EPYC 9755, Intel Xeon, Intel Xeon 6975P-C).", "rev-vdW-DF2 single point in our DFT code, with a search for lower electronic states, 2 runs (120 to 125 atoms): 426 to 501 s each on 16 vCPUs (AMD EPYC, Intel Xeon).", "RPBE single point in our DFT code, with a search for lower electronic states, 2 runs (120 to 125 atoms): 193 to 508 s each on 16 vCPUs (AMD EPYC, Intel Xeon).", "HSE06-D3(BJ) single point in our DFT code, with a search for lower electronic states, 2 runs (120 to 125 atoms): 1,782 to 2,246 s each on 16 vCPUs (AMD EPYC, Intel Xeon).", "r²SCAN+rVV10 single point in our DFT code, with a search for lower electronic states, 2 runs (120 to 125 atoms): 1,523 to 1,711 s each on 32 vCPUs (AMD EPYC, AMD EPYC 9755).", "r²SCAN+rVV10 relaxation of a molecule in our DFT code, with the learned potential PET-MAD choosing the steps (5 atoms): 22 s on 8 vCPUs (AMD EPYC).", "r²SCAN+rVV10 single point of a molecule in our DFT code, with a search for lower electronic states, 2 runs (5 atoms): 33 to 37 s each on 8 vCPUs (AMD EPYC).", "rev-vdW-DF2 single point of a molecule in our DFT code, with a search for lower electronic states (5 atoms): 14 s on 8 vCPUs (AMD EPYC).", "RPBE single point of a molecule in our DFT code, with a search for lower electronic states (5 atoms): 26 s on 8 vCPUs (Intel Xeon).", "HSE06-D3(BJ) single point of a molecule in our DFT code, with a search for lower electronic states (5 atoms): 14 s on 8 vCPUs (AMD EPYC).", "ωB97M-V single point of a molecule in our DFT code, with a search for lower electronic states (5 atoms): 36 s on 8 vCPUs (AMD EPYC)."]}